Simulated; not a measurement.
{"conductor": "Mo3Al (A15)", "space_group": "Pm-3n (223)", "shape": "a free-standing wire along [100]", "atoms_in_the_bare_cut's_repeat": "Al6Mo18", "nominal_diameter_nm_at_r²SCAN's_lattice": 0.97, "series": ["The wires of Mo3Al (A15) along [100]"], "about": "The ballistic conductance counts the channels that are open along the current, with the atoms at rest. It's the most that this perfect periodic structure could pass, with ideal contacts, and isn't a resistivity: a real line conducts far less once it's longer than a mean free path, and roughness can scatter its surface's states most.", "method": "Plane-wave PAW DFT in VASP, in r²SCAN, PBEsol and RPBE, at 450 eV, with the datasets Al and Mo_pv, about 11 Å of vacuum and no dipole correction. The structure is r²SCAN's, and in PBEsol and RPBE it's scaled evenly to that method's own bulk volume, without being relaxed again. The self-consistent run, which gives the work function, has a Gaussian smearing of 0.06 eV, and k-points that span 60 Å or more. In its fixed potential we took the bands and their slopes at 39 k-points in r²SCAN, on a mesh that is 3 times as fine near the Fermi level. Our own script then continued each level linearly across its cell of that mesh, found the chemical potential at 300 K, and averaged the number of open channels over the electrons' energies. The bulk's values are calculated likewise, along the same direction. The nominal diameter and cross-section are those of a cylinder that holds the conductor's atoms at the bulk's mean volume for an atom. The excess energy is at 0 K, over as much of the bulk crystal as its atoms make. 1 fΩ m² is 10⁻¹⁵ Ω m², and one quantum is 77.5 µS.", "structure_found_by": "Of the round cuts of about this diameter through the crystal, we took the one that breaks the fewest bonds for its girth and keeps near the formula, by a count of bonds and not by DFT. It keeps r²SCAN's bulk lattice along its axis, in the shortest repeat. PBEsol relaxed all its atoms, both as cut and from a shaken start with no symmetry. The shaken one ended 0.159 eV lower, and r²SCAN then relaxed that. Longer repeats and other packings weren't searched, so it needn't be the lowest form, and a real wire might reconstruct or break up. r²SCAN's relaxation has 0.1 eV of smearing, and k-points that span 80 Å or more. With those it also tried a start with parallel moments and one with mixed signs. The cell is 0.110 eV lower with moments, so it was relaxed again with them, and the other methods start from those. Each method's final run also started from larger moments, whose state is taken, with no further relaxation, if it's over 3 meV lower. r²SCAN was also searched again with its final run's settings, from parallel and mixed moments, and the lowest settled state is taken if it's over 3 meV lower, in that method alone and with no further relaxation. Another magnetic order may be lower still.", "tests": "Our sums gave free electrons' exact conductance within 1% in one, two and three dimensions, but they can miscount at a node or a small gap, usually upwards, unless the mesh there is very fine. Several metals' bulk conductances are within about 1% of those that a second code, our DFT code, gave by another method, and CoSi's and CuAl2's within 3%. A finer mesh moved most tested bulks' by at most about 1%. In six wires, of Cu, Ru, Mo, NiAl, CoSi and NbAs, a cutoff of 600 eV, 5 Å more vacuum or denser k-points in the self-consistent run moved r²SCAN's conductance by at most 1.3%, its excess energy by 0.2% and its work function by 0.09 eV (2%). Two other settings matter more. ", "lab_check": "The conductance hasn't been checked against measurements. The work functions missed our check, on 24 clean faces of ten elements, in films of 1.5 nm or more, against Derry, Kern and Worth's recommended values (as arXiv:1902.07811 quotes them). On average r²SCAN's were 0.28 eV (5.9%) off, PBEsol's 0.20 eV (4.2%) and RPBE's 0.41 eV (8.7%), mostly too low, where our mark was 5%. Their changes between faces were 38 to 43% off, against a mark of 35%, though about 89% had the right sign.", "doubts": ["Some of these results are doubtful; see the notes after them."], "results": {"r²SCAN": {"ballistic_conductance_along": {"[100]": {"in_quanta_of_2e2_over_h": 4.48, "per_area_of_the_cross_section_per_fOhm_m2": 0.472, "the_bulk's_per_fOhm_m2": 0.575, "over_the_bulk's": 0.82, "quanta_with_the_chemical_potential_shifted_by_eV": {"-0.2": 6.29, "-0.1": 5.91, "+0.1": 4.97, "+0.2": 6.0}, "percent_in_the_up_spin": 58, "conductivity_over_the_bulk's_if_all_states_had_one_lifetime": 0.551}}, "density_of_states_at_the_chemical_potential_per_eV_and_atom_of_the_conductor": 0.586, "the_bulk's_density_of_states": 0.425, "work_function_eV": 4.21, "excess_energy_eV_per_atom": 1.242, "excess_energy_per_nominal_surface_J_m2": 3.17, "moments_in_the_atoms'_spheres_muB": {"least": -0.12, "most": 0.63, "sum": 2.3}}, "PBEsol": {"lengths_scaled_by": 0.9939, "ballistic_conductance_along": {"[100]": {"in_quanta_of_2e2_over_h": 6.22, "per_area_of_the_cross_section_per_fOhm_m2": 0.664, "the_bulk's_per_fOhm_m2": 0.556, "over_the_bulk's": 1.19, "quanta_with_the_chemical_potential_shifted_by_eV": {"-0.2": 5.58, "-0.1": 5.47, "+0.1": 5.83, "+0.2": 7.38}, "percent_in_the_up_spin": 58, "conductivity_over_the_bulk's_if_all_states_had_one_lifetime": 0.809}}, "density_of_states_at_the_chemical_potential_per_eV_and_atom_of_the_conductor": 0.912, "the_bulk's_density_of_states": 0.406, "work_function_eV": 4.23, "excess_energy_eV_per_atom": 1.276, "excess_energy_per_nominal_surface_J_m2": 3.3, "moments_in_the_atoms'_spheres_muB": {"least": -0.03, "most": 0.23, "sum": 1.11}}, "RPBE": {"lengths_scaled_by": 1.0081, "ballistic_conductance_along": {"[100]": {"in_quanta_of_2e2_over_h": 5.56, "per_area_of_the_cross_section_per_fOhm_m2": 0.577, "the_bulk's_per_fOhm_m2": 0.564, "over_the_bulk's": 1.02, "quanta_with_the_chemical_potential_shifted_by_eV": {"-0.2": 6.03, "-0.1": 5.66, "+0.1": 5.67, "+0.2": 6.64}, "percent_in_the_up_spin": 60, "conductivity_over_the_bulk's_if_all_states_had_one_lifetime": 0.717}}, "density_of_states_at_the_chemical_potential_per_eV_and_atom_of_the_conductor": 0.817, "the_bulk's_density_of_states": 0.461, "work_function_eV": 4.03, "excess_energy_eV_per_atom": 1.097, "excess_energy_per_nominal_surface_J_m2": 2.76, "moments_in_the_atoms'_spheres_muB": {"least": -0.06, "most": 0.37, "sum": 1.58}}, "PBEsol+SOC": {"no_result": "It's magnetic in PBEsol, and we added spin–orbit coupling only where there are no moments."}}, "agreement_on_the_conductance_per_area": {"[100]": {"range_across_methods_as_percent_of_their_mean": 34, "it_is": "above the bulk's in some methods, and below it in others"}}, "inside_the_wire": {"about": "In r²SCAN. The shares of the conductance along [100] weigh each state by its projections on the atoms' spheres, which favour d orbitals.", "a_bond_joins_atoms_of_the_ideal_cut_within_A": 3.32, "percent_of_the_bulk's_bonds_lost": 29, "mean_change_in_a_bond's_length_percent": -1.9, "widest_distance_across_between_nuclei_A": 8.7, "percent_of_atoms_that_lost_a_bond": 79, "percent_of_the_conductance_on_those": 82}, "structure_in_r²SCAN": {"repeat_A": [[4.9501, 0.0, 0.0]], "currents'_directions": {"[100]": [1.0, 0.0, 0.0]}, "atoms_A": [["Mo", 2.446, 5.352, 9.053], ["Al", -0.036, 4.085, 9.056], ["Mo", -0.002, 6.461, 10.297], ["Mo", 0.0, 6.455, 7.802], ["Mo", 2.449, 2.784, 9.059], ["Mo", 1.216, 4.038, 11.394], ["Mo", 1.217, 4.028, 6.718], ["Mo", 3.663, 4.02, 11.388], ["Mo", 3.664, 4.009, 6.725], ["Mo", 2.508, 7.835, 9.047], ["Al", 2.491, 6.433, 11.635], ["Al", 2.494, 6.423, 6.465], ["Mo", -0.11, 1.761, 10.36], ["Mo", -0.109, 1.756, 7.764], ["Mo", 0.021, 6.339, 12.623], ["Mo", 0.025, 6.318, 5.476], ["Al", 0.071, 9.008, 9.044], ["Al", 2.401, 1.587, 11.506], ["Al", 2.403, 1.576, 6.619], ["Mo", 3.02, 0.484, 9.066], ["Mo", 1.086, 8.688, 11.544], ["Mo", 1.083, 8.676, 6.543], ["Mo", 3.742, 8.746, 11.386], ["Mo", 3.741, 8.737, 6.705]], "their_moments_muB": [0.03, 0.0, -0.05, -0.05, -0.03, 0.03, 0.03, 0.06, 0.06, -0.11, 0.0, 0.0, -0.02, -0.02, 0.14, 0.14, 0.0, 0.0, 0.0, -0.02, 0.47, 0.46, 0.63, 0.63]}, "notes_on_the_results": {"doubts": ["It has moments in r²SCAN, unlike the bulk in these runs. r²SCAN tends to overestimate a metal's moments, so they may be too large or spurious.", "The methods differ by over half on the largest moment, which is part of their spread."]}, "run_times": ["r²SCAN relaxation of a bulk crystal, in VASP, 2 runs (8 atoms): 58 to 125 s each on 16 vCPUs (AMD EPYC).", "r²SCAN bands of a bulk crystal, in VASP (8 atoms): 304 s on 32 vCPUs (AMD EPYC).", "PBEsol relaxation of a bulk crystal, in VASP, 2 runs (8 atoms): 23 to 59 s each on 16 vCPUs (AMD EPYC, Intel Xeon).", "PBEsol bands of a bulk crystal, in VASP (8 atoms): 100 s on 32 vCPUs (AMD EPYC).", "RPBE relaxation of a bulk crystal, in VASP, 2 runs (8 atoms): 22 to 46 s each on 16 vCPUs (AMD EPYC, Intel Xeon).", "RPBE bands of a bulk crystal, in VASP (8 atoms): 127 s on 32 vCPUs (Intel Xeon).", "PBEsol bands with spin–orbit coupling of a bulk crystal, in VASP (8 atoms): 457 s on 32 vCPUs (Intel Xeon).", "PBEsol relaxation of a wire, in VASP, 2 runs (24 atoms): 1,013 to 1,497 s each on 32 vCPUs (AMD EPYC).", "r²SCAN relaxation of a wire, in VASP, 2 runs (24 atoms): 1,675 to 1,849 s each on 32 vCPUs (AMD EPYC, Intel Xeon).", "r²SCAN single point of a wire, in VASP, 5 runs (24 atoms): 457 to 2,981 s each on 32 vCPUs (AMD EPYC, Intel Xeon).", "r²SCAN relaxation of a wire, in VASP, which ended unfinished, 5 runs (24 atoms): 3,259 to 3,700 s each on 32 vCPUs (AMD EPYC, Intel Xeon).", "r²SCAN bands of a wire, in VASP (24 atoms): 3,306 s on 32 vCPUs (Intel Xeon).", "r²SCAN single point of a bulk crystal, in VASP (8 atoms): 134 s on 16 vCPUs (AMD EPYC).", "PBEsol bands of a wire, in VASP (24 atoms): 2,180 s on 32 vCPUs (AMD EPYC).", "PBEsol single point of a wire, in VASP (24 atoms): 423 s on 32 vCPUs (AMD EPYC).", "PBEsol single point of a bulk crystal, in VASP (8 atoms): 107 s on 16 vCPUs (Intel Xeon).", "RPBE bands of a wire, in VASP (24 atoms): 2,013 s on 32 vCPUs (Intel Xeon).", "RPBE single point of a wire, in VASP (24 atoms): 441 s on 32 vCPUs (AMD EPYC).", "RPBE single point of a bulk crystal, in VASP (8 atoms): 110 s on 16 vCPUs (Intel Xeon)."]}